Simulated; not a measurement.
{"material": "amorphous Sb₄₇Se₅₃", "nominal_atomic_percent": {"Sb": 47.0, "Se": 53.0}, "how_its_cells_were_made": "A learned potential (a NEP) cooled 6 melts of about 100 atoms (starting temperature 1200 K) at 0.7 K/ps, under 0.3 GPa, and another, PET-MAD, annealed them. VASP, in r²SCAN+rVV10 without spin, then relaxed each glass's atoms and volume at 0 K. The melts were cooled under a load, which was chosen to bring six trial glasses near their measured densities. So fast a quench leaves more disorder than a real glass has, and the composition may really crystallise or unmix.", "remarks": ["Some of these results are doubtful; see the notes after them."], "cell": "Number 4 of 5. One cell's values scatter about the glass's.", "atoms_in_the_cell": {"Sb": 46, "Se": 52}, "structure": {"method": "A learned potential's quench, last relaxed in r²SCAN+rVV10 by our DFT code.", "cubic_cell_side_angstrom": 14.508, "positions_angstrom": {"Sb": [[12.86, 8.6, 13.39], [13.75, 8.08, 4.58], [13.88, 1.03, 0.55], [13.33, 1.19, 9.39], [12.32, 5.25, 10.06], [0.12, 5.15, 7.11], [9.47, 0.61, 11.93], [6.37, 6.62, 14.13], [4.85, 13.05, 1.28], [9.23, 7.35, 1.73], [4.73, 11.31, 5.2], [2.59, 1.72, 3.21], [1.88, 12.18, 14.49], [9.44, 3.17, 5.82], [12.65, 1.22, 4.75], [13.78, 12.07, 3.28], [9.65, 13.61, 4.41], [12.97, 4.87, 0.78], [8.59, 12.79, 10.41], [4.29, 5.85, 9.4], [1.54, 10.31, 7.29], [10.91, 7.58, 7.28], [13.7, 8.62, 10.57], [9.41, 4.34, 12.92], [6.63, 1.94, 2.12], [14.03, 12.52, 7.29], [4.54, 9.88, 9.5], [7.45, 9.22, 6.71], [4.6, 11.96, 11.58], [5.39, 3.25, 6.02], [7.19, 3.58, 9.89], [10.54, 10.02, 12.44], [14.24, 12.49, 11.36], [2.56, 7.86, 12.44], [3.12, 7.96, 3.32], [2.39, 2.34, 8.22], [6.44, 13.81, 8.68], [12.08, 10.97, 10.18], [11.07, 12.05, 14.43], [8.15, 5.62, 4.97], [8.35, 13.76, 14.25], [6.54, 9.68, 0.96], [2.34, 5.26, 1.17], [10.02, 10.71, 4.6], [1.52, 2.0, 13.34], [1.41, 10.0, 4.39]], "Se": [[1.0, 14.25, 8.88], [11.98, 4.65, 7.51], [2.31, 14.0, 12.77], [13.67, 8.17, 7.2], [10.38, 3.63, 10.53], [12.78, 0.12, 11.77], [7.18, 11.87, 5.9], [13.79, 11.59, 13.8], [5.01, 0.09, 3.34], [6.95, 11.91, 2.27], [7.48, 2.4, 12.23], [1.51, 9.94, 11.13], [10.78, 7.55, 9.85], [1.44, 13.71, 1.97], [12.02, 2.76, 14.21], [0.38, 5.71, 4.61], [14.42, 2.63, 2.55], [11.82, 14.01, 2.85], [12.54, 10.88, 5.28], [7.11, 9.79, 9.22], [7.73, 1.56, 8.35], [2.0, 6.22, 10.46], [8.19, 6.46, 7.42], [3.57, 12.06, 7.44], [4.63, 3.45, 10.39], [9.99, 10.19, 7.31], [1.13, 7.61, 1.56], [11.01, 3.1, 3.84], [4.78, 14.34, 10.55], [4.97, 8.58, 11.89], [4.14, 5.37, 13.64], [7.13, 11.59, 12.19], [3.3, 2.35, 0.75], [7.76, 6.19, 11.97], [0.62, 4.87, 13.76], [3.99, 9.44, 1.28], [4.74, 8.83, 5.83], [3.2, 4.86, 7.23], [0.03, 3.21, 10.32], [0.48, 13.58, 5.11], [11.55, 6.27, 13.46], [7.89, 5.05, 1.16], [0.55, 2.63, 6.38], [10.37, 6.61, 3.92], [10.95, 14.47, 6.49], [11.15, 10.37, 1.81], [8.99, 1.04, 1.54], [4.12, 1.08, 6.61], [5.9, 0.26, 14.15], [7.2, 8.3, 3.03], [4.17, 3.85, 3.79], [7.39, 1.77, 4.77]]}}, "density": {"method": "The volume that VASP's r²SCAN+rVV10 gave after the learned potential's quench.", "known_error": "It was about 4% under the measured density in 32 chalcogenide glasses and films.", "g_per_cm3": 5.28}, "thermal_conductivity": {"method": "Calculated by the harmonic theory of Allen and Feldman, in r²SCAN+rVV10 without spin, by our plane-wave PAW DFT code. That relaxed the cell's atoms again at its volume, to 0.003 eV/Å, and found its force constants by perturbation theory, at 300 eV and Γ. They were interpolated to 4×4×4 wavevectors, with the long-ranged forces of the Born charges. A mode's diffusivity sums its couplings to the others by the heat flux, and we gave that sum's delta function a Gaussian's standard deviation of 0.33 meV, which is four spacings of the lower half of the modes. The modes have Bose–Einstein statistics, and the structure is frozen at every temperature. Anharmonicity, the long free paths of sound waves, any electrons' heat and a film's interfaces are left out.", "known_error": "It usually reads low, and it failed its check on changes. For about 35 chalcogenide glasses and films at room temperature, it gave a median of about 0.75 of the measured value, and 0.6 to 1.15 for eight in ten. Most bulk selenides read about 0.7, as did Ge₂Sb₂Te₅, the best-measured film, while one laboratory's films and two Te-rich glasses mostly read high. It followed the changes among bulk Ge–Ga–Se glasses, but among like tellurides it did worse than assuming none. Other temperatures are unchecked, and many such glasses soften or crystallise below 600 K.", "at_300_k_w_per_m_k": 0.182, "along_x_y_and_z_at_300_k_w_per_m_k": [0.204, 0.198, 0.143], "by_temperature_w_per_m_k": {"100 K": 0.164, "150 K": 0.174, "200 K": 0.179, "250 K": 0.181, "300 K": 0.182, "400 K": 0.183, "500 K": 0.184, "600 K": 0.184}}, "dielectric_response": {"method": "Perturbation theory in r²SCAN+rVV10 by our DFT code, on one shifted k-point, with the ions' part from the harmonic modes at Γ. One soft mode can dominate that part in a cell.", "known_error": "These weren't checked against measurements, and defect levels in a quenched cell's gap can inflate them. In 99 chalcogenide cells the electronic constant was a median 6% above that of a method in VASP, and the static one 9%. In this cell, the program warned that the k-points may be too few for this response.", "electronic_dielectric_constant": 12.3, "static_dielectric_constant": 31.7, "mean_born_charges_e": {"Sb": 2.63, "Se": -2.32}}, "notes_on_the_results": {"remarks": ["1 of the 6 melts ended with crystallites or stacked layers, and is left out."]}, "run_times": ["r²SCAN+rVV10 relaxation, perturbation theory with a field and Allen–Feldman sums in our DFT code (98 atoms): 993 s on 16 vCPUs (AMD EPYC)."]}